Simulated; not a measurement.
{"step": "Al(CH3)2F* → Al(CH3)2* + F*", "face": "W(110)", "about": "Part of a network of reactions for the thermal atomic layer deposition of W on itself. The slab was cut from the crystal at rev-vdW-DF2's lattice (a = 3.172 Å), and is 6.7 Å thick, with its lowest 50% of atoms held. In rev-vdW-DF2's tests of this slab with Cl, CO and an adatom, a finer k-mesh than the energies' moved an energy of adsorption by up to 0.04 eV (2.1%), a wider cell (where the site was the same) by 0.010 eV (0.5%), and more held layers by 0.02 eV (0.8%), where the percentages are of those energies' mean size.", "method": "Plane-wave PAW DFT in our DFT code. rev-vdW-DF2 made the structures and vibrations, from starts that learned potentials proposed, and r²SCAN+rVV10, optB88-vdW and RPBE are single points on those structures. optB88-vdW is close kin to rev-vdW-DF2, so their agreement shows little, and RPBE has no dispersion, so it binds large fragments too weakly. A star marks what is adsorbed. Each fragment is alone in its cell on a clean face, where a film that grows is crowded and rough. Energies are electronic, with no zero-point energy unless they say so. The slab is W64, with its lowest 32 atoms held, in a cell of 1.14 nm² by 25 Å, with a dipole correction. Its k-mesh is 3×3 for structures and 3×3 for energies, which are extrapolated from a Gaussian smearing of 0.2 eV. Each energy had a search for lower electronic states. rev-vdW-DF2's also tested for a magnet, and the other methods have spin only where it found one. Wavenumbers are with the slab held still, so by the reduced mass the stretch of a bond to one of its atoms is too low, by up to about half where that atom is much the lighter. Reactants and products are each at their lowest found, and apart, from runs that aren't among those timed here. Free molecules and solids were relaxed in rev-vdW-DF2 too, in cells and meshes of their own, and each method has one cutoff for them and the slab. Atoms count as bonded within 1.22 times the sum of their covalent radii plus 0.1 Å, and hollows of different stacking aren't told apart.", "search": "The learned potential PET-MAD began 18 scans and 40 guesses with the bonds half made, and refined the lowest, which it also tried at 24 other places. Another learned potential climbed from 32 copies of the lowest tops. DFT tried 3 of the lowest paths, and a lower one may exist. Moves between sites and conformers are taken to be faster than the step. One calculator jumped between all these structures, which is the likely cause of any warning on its trajectory's energy.", "known_errors": ["Against 15 barriers of small molecules on Ru, Rh, Ir and NiAl, derived from measurements (three are those of functionals that match molecular beams, one of them RPBE), the mean absolute error was 0.41 eV (46% of the mean size) in rev-vdW-DF2, 0.50 (55%) in r²SCAN+rVV10, 0.35 (39%) in optB88-vdW and 0.16 (18%) in RPBE. On average rev-vdW-DF2 put the 7 from the gas 0.56 eV (77%) too low, the 5 splittings on the surface 0.29 eV (31%) too low and the 3 recombinations 0.28 eV (22%) too high. In rev-vdW-DF2, 29 differences between them of over 0.2 eV (0.87 on average) were 58% off, and 86% had the right sign. So rev-vdW-DF2 missed our pass mark (0.2 eV and 25%, with differences under 50% off and 85% right in sign). RPBE met it. Trends between faces are barely tested. No measured case had a halogen, a precursor or a large ligand, or was on Mo or a silicide.", "In all 26 whole reactions that were checked against tabulated enthalpies (of metal halides, carbonyls and RuO₄), all four methods put the way from the gaseous precursor to the film too far uphill, by a mean 1.6 to 1.9 eV a molecule (47% to 57% of the mean size). Their spread doesn't show this error, and how it's shared among the steps is unknown.", "A random 162 steps were searched again on PET-MAD alone, about three times as hard and from another seed. In rev-vdW-DF2 its top was over 0.1 eV lower (about 14% of a typical barrier) in 24, and that much higher in 11. Only 10 of the lower ones were converged saddles that lead to the products, and those were at most 0.5 eV lower.", "As a test of the program alone, VASP made r²SCAN+rVV10 single points on the same structures for 1099 steps of smaller fragments without spin. Its barriers differed from our DFT code's by a mean 0.004 eV (0.6% of their mean size), and by at most 0.03."], "outcome": "The top is a saddle that was converged on DFT's forces, with a negative curvature along its mode. DFT relaxations from its two sides gave the structures before and after it. Those could stop at 0.05 eV/Å, so either may be a shelf and no true minimum.", "top_above_the_reactants_eV": {"rev-vdW-DF2": 0.72, "r²SCAN+rVV10": 0.81, "optB88-vdW": 0.57, "RPBE": 0.46, "range": "0.35 eV, 55% of their mean size (0.24 eV without RPBE)"}, "top_above_the_free_molecule_eV": {"rev-vdW-DF2": -1.25, "r²SCAN+rVV10": -1.58, "optB88-vdW": -1.19, "RPBE": -0.35, "range": "1.23 eV, 113% of their mean size (0.39 eV without RPBE)", "signs": "agree"}, "reaction_energy_eV": {"rev-vdW-DF2": 0.6, "r²SCAN+rVV10": 0.65, "optB88-vdW": 0.46, "RPBE": 0.34, "range": "0.31 eV, 60% of their mean size (0.19 eV without RPBE)", "signs": "agree"}, "rates": {"about": "By transition-state theory, at kT/h over the highest in free energy of the top and the two sides, with no tunnelling, diffusion or count of equivalent paths. Where two fragments meet, a constant is per site, and is to be multiplied by both coverages. The adsorbate's atoms vibrate harmonically on a rigid slab, with imaginary modes and those under 50 cm⁻¹ raised to that, which understates the entropy of what is loosely bound.", "°C": [200, 300, 400], "forward": {"rev-vdW-DF2_zero_point_change_to_the_top_eV": 0.0, "rev-vdW-DF2_prefactor_over_the_top_at_300_°C_per_s": "5.6e+13", "log10_rate_constant_per_s": {"rev-vdW-DF2": [6.0, 7.4, 8.4], "r²SCAN+rVV10": [5.0, 6.6, 7.7], "optB88-vdW": [7.6, 8.7, 9.5], "RPBE": [8.8, 9.8, 10.4], "range": [3.8, 3.2, 2.7], "range_without_RPBE": [2.6, 2.1, 1.8]}}, "backward": {"rev-vdW-DF2_zero_point_change_to_the_top_eV": 0.0, "rev-vdW-DF2_prefactor_over_the_top_at_300_°C_per_s": "2.7e+12", "log10_rate_constant_per_s": {"rev-vdW-DF2": [11.2, 11.4, 11.6], "r²SCAN+rVV10": [10.7, 11.0, 11.2], "optB88-vdW": [11.3, 11.5, 11.6], "RPBE": [11.3, 11.5, 11.6], "range": [0.6, 0.5, 0.4], "range_without_RPBE": [0.6, 0.5, 0.4]}}, "from_the_gas": {"about": "Of an ideal gas that is trapped at every collision, and then either leaves or takes this step, on 15 sites a nm².", "collisions_per_site_and_s_at_10_Pa": [9300.0, 8400.0, 7800.0], "log10_chance_per_collision": {"rev-vdW-DF2": [0.0, 0.0, 0.0], "r²SCAN+rVV10": [0.0, 0.0, 0.0], "optB88-vdW": [0.0, 0.0, 0.0], "RPBE": [-1.5, -2.0, -2.4], "range": [1.5, 2.0, 2.4], "range_without_RPBE": [0.0, 0.0, 0.0]}}}, "in_rev-vdW-DF2": {"apart": {"Al(CH3)2F*": "Al to 4 W; C to 2 W (×2); H to 1 W (×2)", "Al(CH3)2*": "Al to 4 W; C to 1 W", "F*": "F to 2 W"}, "along_the_path": {"before": {"eV_against_the_top_on_the_structures_mesh": -0.48, "parting_Al1–F10_Å": 1.81, "bonded": "Al to 3 W; C to 1 W; F to 1 W"}, "top": {"eV_against_the_top_on_the_structures_mesh": 0.0, "parting_Al1–F10_Å": 3.31, "bonded": "Al to 4 W; C to 1 W; F to 1 W"}, "after": {"eV_against_the_top_on_the_structures_mesh": -0.19, "parting_Al1–F10_Å": 3.72, "bonded": "Al to 4 W; C to 1 W; F to 2 W"}}, "at_the_top": {"bonds_to_the_slab_Å": {"Al1–W(s)": [2.69, 2.7, 2.87, 3.28], "C2–W(s)": [2.46], "F10–W(s)": [1.98]}, "own_bonds_Å": {"Al1–C2": 2.08, "Al1–C6": 1.96}, "bader_charge_e": -0.35, "bader_charges_e": {"Al1": 1.67, "C2": -0.73, "C6": -0.71, "F10": -0.7}, "work_function_eV": {"clean": 5.02, "with_it": 4.79}, "d_band_centre_of_the_bonded_atoms_when_clean_eV": 0.0, "largest_move_of_a_slab_atom_Å": 0.14, "wavenumbers_cm-1": "76i 31 66 87 111 113 146 156 202 229 278 386 463 475 614 630 670 675 1156 1167 1347 1366 1390 1401 2845 2928 2930 2993 3006 3032", "structure_Å": "Al1 0.00 0.00 2.18; C2 1.67 1.19 2.56; H3 2.54 1.74 2.16; H4 1.17 1.92 3.23; H5 2.12 0.38 3.15; C6 -0.66 -0.52 3.96; H7 -1.52 -1.20 3.88; H8 0.14 -1.02 4.53; H9 -0.97 0.37 4.52; F10 2.91 -1.56 1.96; W(s) 2.13 -1.44 0.14; W(s) 1.26 1.20 0.13; W(s) -0.58 -1.48 -0.01; W(s) -1.49 1.15 0.01"}}, "notes": ["No barrier was sought between the gas and its adsorbed state."], "notes_on_the_results": {"doubts": ["Al(CH3)2F* is 0.14 eV higher in rev-vdW-DF2 in the lowest pose found with no bond past the usual limit."]}, "run_times": ["a search for a fragment's poses with the learned potential PET-MAD (74 atoms): 279 s on 16 vCPUs (AMD EPYC).", "a search for a step's saddles with the learned potential PET-MAD (74 atoms): 385 s on 16 vCPUs (AMD EPYC).", "rev-vdW-DF2 search for a saddle and its ends in our DFT code, with the learned potential PET-MAD choosing the steps (74 atoms): 2,272 s on 16 vCPUs (Intel Xeon).", "rev-vdW-DF2 relaxation of a slab in our DFT code (64 atoms): 78 s on 16 vCPUs (Intel Xeon).", "rev-vdW-DF2 single point on a slab in our DFT code, with a search for lower electronic states, 3 runs (64 to 74 atoms): 122 to 1,163 s each on 16 vCPUs (AMD EPYC, Intel Xeon).", "r²SCAN+rVV10 single point on a slab in our DFT code, with a search for lower electronic states, 2 runs (64 to 74 atoms): 151 to 190 s each on 16 vCPUs (AMD EPYC).", "optB88-vdW single point on a slab in our DFT code, with a search for lower electronic states, 2 runs (64 to 74 atoms): 45 to 119 s each on 16 vCPUs (AMD EPYC, Intel Xeon).", "RPBE single point on a slab in our DFT code, with a search for lower electronic states, 2 runs (64 to 74 atoms): 29 to 61 s each on 16 vCPUs (AMD EPYC).", "searches for saddles and their ends with a learned potential, and not DFT (74 atoms): 28 s on one shared H100.", "rev-vdW-DF2 force constants of an adsorbate by finite differences in our DFT code, 2 runs (74 atoms): 1,002 to 1,173 s each on 16 vCPUs (AMD EPYC)."]}